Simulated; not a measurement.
{"formula": "PtAu2", "space_group": "R-3m", "property": "relaxed structure and formation energy", "method": {"name": "r²SCAN", "program": "dft", "known_error": "On alloys and other crystals with few anions or none in our tests, it missed measured formation enthalpies by 0.05 eV per atom and volumes by 1.5% on average. Its competing phases and elements may have used any of our builds. Put on one zero, their energies agreed within 0.13 meV per atom in nine of ten, but about one magnetic run in fifty ended in another state."}, "notes": ["A learned potential took the relaxation's first steps, and DFT finished it. No distortion of lower symmetry was looked for, except any that an order of spins or orbitals brings, so the crystal may be unstable against one.", "The values with spin–orbit coupling rest on a further run, with no atom moved. All the others leave it out.", "The hull is built from a list of measured and predicted phases of these elements, in the same method. Most of those were relaxed by a learned potential and then loosely by DFT, which in a few left the potential's cell as it was.", "In our tests the cohesive energies of 22 transition metals missed by 0.4 eV per atom on average, and a compound carries its elements' errors in proportion.", "The states at the Fermi level are averaged over about 0.1 eV.", "A label such as Pt1 counts that element's sites, in the structure's order.", "The formation energy is relative to fcc Pt and fcc Au."], "caution": "Some of these results are doubtful; see the notes after them.", "values": {"formation_energy_eV_per_atom": 0.019, "energy_above_hull_meV_per_atom": 19, "cohesive_energy_eV_per_atom": 4.16, "band_gap_eV": 0.0, "states_at_fermi_level_per_eV_per_atom": 0.4, "unenhanced_sommerfeld_coefficient_mJ_per_K2_per_mol_of_atoms": 0.95, "density_g_per_cm3": 19.54, "volume_Å3_per_atom": 16.69, "magnetic_order": "none", "formation_energy_with_spin_orbit_eV_per_atom": 0.014, "band_gap_with_spin_orbit_eV": 0.0, "states_at_fermi_level_with_spin_orbit_per_eV_per_atom": 0.42, "dimensions_of_bonding": 3, "is_polar": false, "nearest_neighbours_Å": {"Au–Au": 2.84, "Pt–Pt": 2.84}, "neighbours": {"Pt1": "6 Pt at 2.84 Å and 6 Au at 2.88 Å [cuboctahedron]", "Pt2": "6 Pt at 2.84 Å and 6 Au at 2.87 Å [cuboctahedron]", "Au1": "9 Au (6 at 2.84 and 3 at 2.93 Å) and 3 Pt at 2.87 Å [cuboctahedron]", "Au2": "9 Au (6 at 2.84 and 3 at 2.93 Å) and 3 Pt at 2.88 Å [anticuboctahedron]"}, "lowest_mixture_of_other_formulas": [{"formula": "Au", "share_of_atoms": 0.667}, {"formula": "Pt", "share_of_atoms": 0.333}], "energy_above_that_mixture_meV_per_atom": 19}, "structure": {"cell": {"a": 2.845, "c": 42.852}, "sites": [["Pt", "3a", 0, 0, 0], ["Pt", "3b", 0, 0, 0.5], ["Au", "6c", 0, 0, 0.1119], ["Au", "6c", 0, 0, 0.2782]], "relaxed_in": "r²SCAN", "before_relaxation": {"source": "a calculated one from the Alexandria database", "space_group": "R-3m", "cell": {"a": 2.868, "c": 43.441}, "sites": [["Pt", "3a", 0, 0, 0], ["Pt", "3b", 0, 0, 0.5], ["Au", "6c", 0, 0, 0.1119], ["Au", "6c", 0, 0, 0.2783]]}}, "notes_on_the_results": {"notes": ["Another structure of this formula, one from Alexandria in space group P-3m1, lies 6 meV per atom below the crystal. That structure has a formation energy of 0.013 eV per atom and 16.7 Å³ per atom, and is listed with 3 atoms in its primitive cell. On its own mesh of k-points, that structure's gap is zero in r²SCAN.", "No lower state came from starting with parallel or opposed spins."]}, "run_times": {"relaxation_and_ground_state": ["The learned potential PET-MAD, first guess at the structure, which DFT may not use (6 atoms): 11 s on 4 vCPUs (AMD EPYC).", "r²SCAN single point, 9 runs (6 atoms): from 6 s (361 k-points, light settings) to 20 s (1,323 k-points) on 4 vCPUs (AMD EPYC), summing to 1.7 min.", "r²SCAN single point, 3 runs (spin-polarised, light settings): from 15 s (12 atoms, 200 k-points) to 2.7 min (24 atoms, 400 k-points) on 16 vCPUs (AMD EPYC), summing to 3.2 min.", "r²SCAN relaxation (6 atoms, 392 k-points, 5 steps): 9 s on 4 vCPUs (AMD EPYC).", "r²SCAN relaxation (6 atoms, 1,323 k-points, 4 steps): 11 s on 16 vCPUs (AMD EPYC).", "r²SCAN single point with band energies (6 atoms, 484 k-points, bands at 254 k-points): 28 s on 4 vCPUs (AMD EPYC).", "r²SCAN single point with density of states (6 atoms, 200 k-points, 1,600-point k-mesh for the density of states): 16 s on 4 vCPUs (AMD EPYC).", "r²SCAN+SOC single point with density of states (6 atoms, 200 k-points, 1,600-point k-mesh for the density of states): 17 s on 16 vCPUs (AMD EPYC).", "Together these used 69 vCPU-minutes."]}}